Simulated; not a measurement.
{"formula": "HfZr2C3", "space_group": "P-3m1", "property": "phonon-limited electrical resistivity", "method": {"name": "Harmonic phonons and their coupling to the electrons by linear response in r²SCAN, without spin–orbit coupling, and then the Boltzmann equation, whose result our own script scales to the converged plasma energy", "program": "dft", "known_error": "In our tests it gave 0.35 to 1.6 times the measured resistivities of 37 compounds, and typically 0.85 times."}, "notes": ["Hf and Zr are ordered here on sites with like surroundings, over which a real sample may mix them at random. The resistivity is the ordered model's. Scattering by disorder is left out, and can far outweigh the phonons', so the disordered alloy's may be many times higher.", "The mesh of phonons stands for a supercell 14 Å wide. The electrons' smearing of 0.4 eV, with which the phonons were calculated, can hide a weak charge-density wave. For the sums over the Fermi surface, the phonons and their coupling were interpolated onto a much denser mesh.", "The resistivity that is given without an axis is the inverse of the conductivity's mean over directions, the mean free path is a mean too, and the plasma energy a root mean square.", "In our tests on 20 superconductors, λ in r²SCAN was typically 1.5 times the value inferred from experiment."], "structure": {"cell": {"a": 3.315, "c": 8.122}, "sites": [["Hf", "1a", 0, 0, 0], ["Zr", "2d", "1/3", "2/3", 0.3321], ["C", "1b", 0, 0, 0.5], ["C", "2d", "1/3", "2/3", 0.8365]], "relaxed_in": "r²SCAN", "starting_structure": "a calculated one from the Open Quantum Materials Database"}, "values": {"resistivity_300K_microohm_cm": 16, "resistivity_by_axis_300K_microohm_cm": {"a": 16, "c": 16}, "resistivity_rise_300K_percent_per_K": 0.51, "resistivity_77K_microohm_cm": 0.93, "resistivity_of_8nm_wire_along_best_of_three_axes_300K_microohm_cm": 55, "current_weighted_mean_free_path_300K_nm": 22, "drude_lifetime_300K_fs": 27, "electronic_thermal_conductivity_by_wiedemann_franz_300K_W_per_m_K": 45, "plasma_energy_eV": 3.4, "plasma_energy_by_axis_eV": {"a": 3.4, "c": 3.4}, "root_mean_square_fermi_speed_1e6_m_per_s": 0.67, "states_of_both_spins_at_fermi_level_per_eV_per_atom": 0.13, "electron_phonon_coupling_lambda": 0.19, "transport_electron_phonon_coupling": 0.22, "phonon_energy_below_which_half_of_the_transport_coupling_lies_meV": 56, "phonon_energy_below_which_half_of_the_resistivity_at_77K_lies_meV": 19}, "ground_state": {"method": "r²SCAN", "program": "dft", "energy_above_hull_meV_per_atom": 3, "magnetic_order": "none"}, "notes_on_the_results": {"notes": ["In μΩ cm, the resistivity is 1207 times the transport coupling, λ_tr, over the square of the plasma energy in eV, times 0.75 for how fully 300 K excites the phonons, and times 0.94 for the rest: the current favours the states that scatter least, and the bands change within kT of the Fermi level. The rise with temperature and the value at 77 K are by Ziman's formula, which at 77 K lay 10 to 80% above the full Boltzmann equation in our tests.", "The wire is a square one along c, the best of three directions at right angles, whose walls scatter every electron diffusely. Wires in other directions may differ: in our two tests on cubic metals, they gave up to 7% more in NiAl, and about twice as much in ReO₃.", "The mean free path isn't scaled to the converged plasma energy, and its convergence with the mesh for the Fermi surface wasn't checked. With an eighth of the points on the mesh for the Fermi surface, the resistivity comes out 4% higher, and changes by up to 4% along single directions, and the wire's differs by 1%. The full mesh's density of states is within 3% of the converged one. The phonons' own mesh wasn't refined. At q = (0, 0, 0.5) and q = (0.5, 0, 0.5) in the reciprocal axes of the cell that is given, where a distortion would double the primitive cell, the phonons are merely interpolated, so an instability there could be missed."]}, "run_times": {"this_property": ["r²SCAN single point, 2 runs (6 atoms): 4 s (144 k-points) and 7 s (1,125 k-points) on 4 vCPUs.", "r²SCAN relaxation (6 atoms, 605 k-points, 4 steps): 16 s on 4 vCPUs (Intel Xeon Platinum 8175M).", "r²SCAN DFPT electron–phonon coupling with its ground state, Boltzmann resistivity and Eliashberg equations (6 atoms, 288 k-points, 36-point q-mesh, 7,776-point fine k- and q-mesh): 14 min on 60 vCPUs (AMD EPYC).", "Together these used 14 vCPU-hours."]}}